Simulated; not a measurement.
{"formula": "Cs5Fe3O6", "space_group": "P2_12_12_1", "property": "magnetic ground state among collinear orders", "method": {"name": "r²SCAN+U (U = 2.5 eV on Fe)", "program": "dft", "known_error": "On oxides and halides with a U in our tests, it told rightly whether a magnet has a net moment or is an antiferromagnet in 158 of 184, missed measured ordered moments by 0.3 μB on average, and gave an order to 10 of 11 that really have none. Its competing phases and elements may have used any of our builds. Put on one zero, their energies agreed within 0.13 meV per atom in nine of ten, but about one magnetic run in fifty ended in another state."}, "notes": ["The moments are spins alone, and a site's is that within a sphere whose radius is about 0.4 of its atom's shortest bond.", "A label such as Fe1 counts that element's sites, in the structure's order.", "In our tests on oxides, the gap in r²SCAN with a U missed measured ones by 0.5 eV on average, and was about as often too wide as too narrow."], "caution": "Some of these results are doubtful; see the notes after them.", "structure": {"cell": {"a": 8.011, "b": 9.393, "c": 17.192}, "sites": [["Cs", "4a", 0.0223, 0.2282, 0.1092], ["Cs", "4a", 0.0146, 0.7913, 0.1573], ["Cs", "4a", 0.0453, 0.306, 0.8859], ["Cs", "4a", 0.1986, 0.5141, 0.709], ["Cs", "4a", 0.2602, 0.9316, 0.9736], ["Fe", "4a", -0.0073, 0.2, 0.6347], ["Fe", "4a", 0.2114, 0.4627, 0.5057], ["Fe", "4a", 0.232, 0.9666, 0.7578], ["O", "4a", 0.0711, 0.9833, 0.3047], ["O", "4a", 0.1028, 0.8053, 0.7833], ["O", "4a", 0.1052, 0.322, 0.5655], ["O", "4a", 0.1464, 0.0624, 0.6697], ["O", "4a", 0.185, 0.606, 0.915], ["O", "4a", 0.2033, 0.6547, 0.5258]], "relaxed_in": "r²SCAN+U (U = 2.5 eV on Fe)", "starting_structure": "a calculated one from the Materials Cloud three-dimensional crystals database, as copied in the data set Massive Atomic Diversity"}, "values": {"magnetic_order": "ferrimagnetic", "kind_of_order_is_decided_in_this_method": true, "net_moment_μB_per_formula_unit": 3.0, "magnetisation_T": 0.11, "site_moments_μB": {"Fe1": -3.68, "Fe2": 3.16, "Fe3": 3.15, "O1": 0.12, "O2": -0.06, "O3": -0.06, "O4": -0.06, "O5": -0.06, "O6": 0.12}, "list_of_orders": [{"order": "the ground state's order (spins opposed in all of the Fe1–Fe3 pairs at 3.60 Å, all of the Fe1–Fe2 pairs at 3.64 Å, all at 3.75 Å and none of the Fe2–Fe3 pairs at 5.40 Å)", "energy_meV_per_magnetic_atom": -198}, {"order": "spins opposed in 3/4 of the Fe1–Fe3 pairs at 3.60 Å, all of the Fe1–Fe2 pairs at 3.64 Å, all at 3.75 Å and half of the Fe2–Fe3 pairs at 5.40 Å", "energy_meV_per_magnetic_atom": -176}, {"order": "spins opposed in half of the Fe1–Fe3 pairs at 3.60 Å, all of the Fe1–Fe2 pairs at 3.64 Å, all at 3.75 Å and none of the Fe2–Fe3 pairs at 5.40 Å", "energy_meV_per_magnetic_atom": -153}, {"order": "parallel spins", "energy_meV_per_magnetic_atom": 0}]}, "ground_state": {"method": "r²SCAN+U", "program": "dft", "energy_above_hull_meV_per_atom": 1}, "notes_on_the_results": {"notes": ["By their coarse meshes of k-points, the list's energies can be several meV off.", "Spins are opposed in all of the Fe1–Fe3 pairs at 3.60 Å and in all of the Fe1–Fe2 pairs at 3.64 Å. The pairs that O bridges at over 140° are Fe–O–Fe at 3.60 to 3.75 Å (145 to 173°), all opposed.", "This is the lowest state found from 90 collinear starts. The list's distances and energies, per Fe, are from rougher runs with fewer k-points, on one structure close to the final one. With the two compared states relaxed and with the full k-points, this state lies 183 meV per Fe below parallel spins. The list leaves out further states, from −153 up.", "The electrons with a U may settle in several states, and this is the lowest that a search found in this cell."]}}